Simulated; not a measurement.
{"material": "amorphous SiO₂/largely crystalline HfO₂ with an oxide layer of 75% Yb and 25% In", "family": "dipole layers between amorphous silica and largely crystalline hafnia", "design": {"dopant": "Yb", "codopant": "In", "share": 25}, "added_cations_1e14_per_cm2": {"In": 1.81, "Yb": 5.44}, "method": "Learned potentials made this structure. NEP89 quenched the two films, and PET-MAD relaxed them, and then, with every mass set to 25 u, melted the middle of the stack at 5000 K, held it at 3200 K for 4.5 ps, cooled it to 1400 K in 9 ps and then to 100 K, and relaxed it. r²SCAN in VASP at 420 eV (PAW, Γ point, dipole correction) then relaxed it for up to 12 steps, towards 0.12 eV/Å. Atoms tagged 0 stayed where the potentials put them, and those tagged 2 moved as one body. A threshold shift is the vacuum step of a blank, which is the same stack with a layer of HfO₂, less this stack's. The learned potential is poor for open 4f shells, so it melted Lu in place of Yb, and only the DFT relaxation tells the two apart. There Yb is trivalent, with its 4f electrons held in the core, so their levels are left out of the gap. Our DFT code has no PAW file of Eu, Gd or Yb with 4f in the core, so VASP calculated these cells. The undoped ones are our DFT code's.", "check_against_measurements": "This method missed its check: for six elements, differences between mean shifts were 0.32 V off, where 0.25 was allowed and predicting no change gives 0.44. That supports a large change's direction, and not its size. The other quantities are unchecked. No measured shift was compared for In. No measured shift was compared for Yb.", "limits": "There is no silicon channel, gate metal or fixed charge, and the layer was put at the interface by hand. The potentials have no explicit long-range electrostatics. PET-MAD's energies favour large dipoles more than r²SCAN's do, so it probably exaggerates differences between layers. The slab's free faces can set its gap. The melt's height is fixed by an assumed volume for each oxide, which the added thickness mostly repeats.", "note": "This is one small glass. Its step scatters from glass to glass by 0.6 to 1.2 V, depending on the layer, so only the mean of many is a prediction. A state's shares are of its weight inside VASP's PAW spheres, and another division would give other shares.", "zero_of_the_shifts": "The blank only adds HfO₂ to HfO₂, which should shift nothing, yet its vacuum step lies 0.26 ± 0.05 V from that of the stack with no layer, for an unknown cause. So the zero of these shifts is unsure by about that much, and those from the blank were mostly more negative than the measured ones. This layer's mean shift is negative from the blank and positive from the stack with no layer, so the calculation doesn't show which way it moves a threshold.", "threshold_shift_of_all_cells_V": {"mean": -0.165, "standard_error": 0.072, "cells": 125, "mean_from_the_stack_with_no_layer": 0.103}, "r2SCAN": {"vacuum_step_hafnia_less_silica_eV": -1.488, "slab_gap_eV": 3.783, "highest_filled_state_shares": {"O": 0.86, "Si": 0.0, "Hf": 0.06, "Yb": 0.08, "In": 0.0}, "lowest_empty_state_shares": {"O": 0.42, "Si": 0.03, "Hf": 0.09, "Yb": 0.11, "In": 0.36}, "threshold_shift_V": 0.72, "largest_force_left_eV_per_angstrom": 0.479, "dopants": {"In": {"effective_coordination_number": 4.42, "oxygen_bond_angstrom": 2.096, "share_of_its_oxygens_on_Si": 0.5, "share_of_its_oxygens_on_Hf": 0.5}, "Yb": {"effective_coordination_number": 5.79, "oxygen_bond_angstrom": 2.208, "share_of_its_oxygens_on_Si": 0.48, "share_of_its_oxygens_on_Hf": 0.67}}, "Si_O_Si_bridges": 40, "oxygens_on_one_Si": 16, "O_O_bonds": 0}, "structure_from_the_learned_potentials": {"cell_angstrom": [10.5, 10.5, 29.0], "elements": "O Si Si O O Si Si O O Si O O O O O O Si Si O O O O O Si O O O O O Si O O Si Si Si O O O O O Si O Si O O Si O Si O O O O O O Si Si Si O Si O Si O O O O O Si Si Si O O O O O Hf O O O O O Hf O Hf O Hf O O O O Hf O O O O O Hf O Hf Hf O Hf O O Hf Hf O O O O Hf O O Hf O O Hf Hf O Hf Hf O Hf Hf O O O Hf O O O O Hf O Hf O O Hf Hf O O O O O O Yb Yb O Yb O O O Yb O O O In Yb Yb O O In O O O", "tags": "10001001011011011111001100001111101001110010110010011001110010110010011122221221212122121122222112222121121211221221121211111121211221122211111111111111111111111111", "positions_angstrom": [[3.084, 9.055, 12.489], [0.858, 0.258, 6.629], [0.683, 7.931, 6.281], [0.767, 7.976, 7.911], [9.704, 4.325, 12.678], [5.648, 7.048, 6.536], [1.409, 3.101, 6.694], [5.41, 8.058, 12.703], [6.904, 7.275, 5.483], [1.206, 2.016, 12.508], [7.815, 7.906, 11.363], [8.52, 2.298, 8.156], [7.009, 4.28, 12.278], [4.337, 0.126, 10.722], [2.857, 6.079, 8.001], [0.997, 2.767, 11.041], [6.013, 4.782, 13.46], [2.293, 0.003, 16.248], [9.966, 6.559, 11.297], [1.94, 9.393, 10.227], [10.346, 3.455, 6.436], [1.143, 9.414, 5.747], [10.403, 1.319, 13.211], [8.387, 3.447, 12.281], [4.306, 6.373, 5.88], [8.108, 4.556, 6.935], [7.948, 8.412, 7.568], [8.141, 2.042, 5.683], [8.603, 2.814, 10.8], [7.63, 2.586, 9.52], [0.994, 5.1, 9.581], [10.023, 5.014, 16.277], [6.94, 8.622, 12.55], [8.178, 8.204, 5.947], [5.959, 0.099, 10.61], [1.36, 10.481, 8.152], [1.685, 6.778, 5.753], [1.815, 2.929, 13.705], [6.332, 9.424, 9.55], [3.432, 0.524, 15.155], [8.206, 0.493, 6.237], [6.148, 6.028, 7.684], [0.058, 5.762, 12.554], [6.993, 0.261, 7.332], [4.987, 3.608, 14.082], [2.895, 10.132, 11.308], [1.627, 2.932, 8.281], [8.802, 3.104, 6.76], [9.924, 8.684, 9.777], [5.395, 8.51, 7.265], [6.852, 3.969, 9.186], [6.545, 1.47, 9.977], [3.128, 6.89, 10.34], [9.749, 0.4, 6.751], [2.838, 5.842, 6.407], [1.605, 3.573, 9.78], [8.987, 7.373, 10.304], [1.673, 5.603, 12.389], [6.639, 9.308, 8.0], [1.596, 1.596, 6.061], [9.216, 1.556, 14.326], [2.412, 4.269, 6.121], [6.669, 10.187, 12.018], [9.562, 2.471, 15.631], [9.667, 7.594, 5.758], [8.064, 9.692, 5.242], [2.559, 5.666, 9.509], [0.899, 9.18, 9.002], [7.376, 5.182, 8.252], [8.31, 6.257, 9.219], [8.095, 2.295, 13.417], [3.134, 4.18, 10.016], [4.578, 6.522, 21.947], [4.248, 8.271, 23.758], [3.099, 10.022, 23.332], [7.056, 4.772, 23.711], [0.629, 3.205, 18.032], [9.501, 8.275, 23.755], [7.099, 10.025, 21.752], [0.685, 1.29, 20.166], [0.435, 1.272, 22.225], [0.761, 6.635, 18.081], [5.692, 4.771, 22.233], [8.484, 4.644, 19.609], [3.102, 3.022, 23.329], [1.804, 4.777, 23.708], [6.205, 1.231, 20.083], [7.105, 6.516, 21.75], [0.32, 10.064, 18.197], [7.157, 9.832, 19.604], [4.575, 3.022, 21.938], [4.574, 10.025, 21.947], [9.826, 6.526, 21.942], [1.803, 1.272, 23.698], [9.5, 4.777, 23.758], [1.893, 10.15, 19.566], [5.654, 9.876, 18.361], [8.355, 6.522, 23.335], [5.69, 1.274, 22.236], [9.498, 1.268, 23.753], [8.353, 3.023, 23.34], [2.24, 0.879, 12.062], [1.85, 3.026, 21.745], [1.837, 2.957, 19.679], [4.639, 4.719, 18.319], [7.105, 3.023, 21.753], [3.163, 1.433, 19.698], [9.826, 3.026, 21.949], [8.592, 1.834, 18.622], [9.599, 0.901, 17.175], [9.819, 10.022, 21.937], [7.059, 8.272, 23.703], [10.019, 4.974, 18.291], [1.85, 10.019, 21.744], [1.854, 6.522, 21.745], [7.303, 2.99, 19.632], [7.305, 6.43, 19.6], [4.244, 1.277, 23.757], [9.821, 8.25, 18.256], [3.102, 6.521, 23.333], [3.182, 4.579, 19.645], [3.676, 7.11, 12.193], [2.124, 6.612, 19.595], [5.269, 8.492, 16.186], [6.019, 3.178, 18.157], [8.263, 9.783, 17.696], [0.44, 4.776, 22.23], [5.932, 6.384, 18.089], [1.806, 8.274, 23.702], [6.065, 0.989, 16.294], [0.715, 8.268, 20.046], [8.353, 10.021, 23.334], [7.056, 1.276, 23.712], [4.738, 8.06, 18.157], [1.061, 1.042, 16.235], [4.246, 4.768, 23.752], [0.439, 8.276, 22.227], [5.688, 8.273, 22.233], [2.185, 5.002, 15.615], [8.442, 8.238, 19.802], [0.698, 4.878, 20.072], [8.58, 6.508, 17.944], [3.19, 8.426, 19.524], [5.943, 8.133, 20.044], [3.963, 8.9, 14.563], [3.01, 4.681, 13.783], [10.279, 6.516, 13.978], [1.017, 3.31, 15.906], [5.915, 4.801, 20.102], [4.774, 5.489, 12.635], [3.006, 10.404, 17.714], [8.614, 6.462, 15.387], [2.111, 8.962, 15.746], [6.839, 5.526, 14.599], [3.076, 7.007, 14.148], [4.719, 2.192, 15.456], [1.238, 6.925, 15.649], [4.782, 1.303, 18.296], [3.43, 6.448, 17.934], [8.807, 0.26, 15.241], [7.032, 9.706, 15.833], [3.732, 3.093, 17.134], [7.545, 8.551, 14.068], [9.876, 7.998, 16.257]]}, "structure_after_r2SCAN": {"cell_angstrom": [10.5, 10.5, 29.0], "elements": "O Si Si O O Si Si O O Si O O O O O O Si Si O O O O O Si O O O O O Si O O Si Si Si O O O O O Si O Si O O Si O Si O O O O O O Si Si Si O Si O Si O O O O O Si Si Si O O O O O Hf O O O O O Hf O Hf O Hf O O O O Hf O O O O O Hf O Hf Hf O Hf O O Hf Hf O O O O Hf O O Hf O O Hf Hf O Hf Hf O Hf Hf O O O Hf O O O O Hf O Hf O O Hf Hf O O O O O O Yb Yb O Yb O O O Yb O O O In Yb Yb O O In O O O", "tags": "10001001011011011111001100001111101001110010110010011001110010110010011122221221212122121122222112222121121211221221121211111121211221122211111111111111111111111111", "positions_angstrom": [[3.229, 8.974, 12.406], [0.858, 0.258, 6.629], [0.683, 7.931, 6.281], [0.767, 7.976, 7.911], [9.974, 4.309, 12.556], [5.648, 7.048, 6.536], [1.409, 3.101, 6.694], [5.582, 8.072, 12.641], [6.904, 7.275, 5.483], [1.399, 1.977, 12.422], [7.909, 7.858, 11.285], [8.52, 2.298, 8.156], [7.294, 4.354, 12.128], [4.446, 0.084, 10.695], [2.857, 6.079, 8.001], [1.148, 2.712, 10.979], [6.287, 4.816, 13.306], [2.608, -0.041, 16.038], [10.114, 6.574, 11.214], [2.005, 9.341, 10.181], [10.346, 3.455, 6.436], [1.143, 9.414, 5.747], [10.577, 1.347, 13.115], [8.631, 3.466, 12.181], [4.306, 6.373, 5.88], [8.108, 4.556, 6.935], [7.948, 8.412, 7.568], [8.141, 2.042, 5.683], [8.763, 2.798, 10.712], [7.675, 2.604, 9.523], [1.096, 5.099, 9.624], [10.36, 4.939, 16.078], [7.12, 8.604, 12.486], [8.178, 8.204, 5.947], [6.067, 0.093, 10.616], [1.36, 10.481, 8.152], [1.685, 6.778, 5.753], [2.09, 2.9, 13.562], [6.414, 9.414, 9.559], [3.724, 0.469, 14.914], [8.206, 0.493, 6.237], [6.148, 6.028, 7.684], [0.299, 5.762, 12.416], [6.993, 0.261, 7.332], [5.287, 3.618, 13.917], [3.0, 10.055, 11.24], [1.627, 2.932, 8.281], [8.802, 3.104, 6.76], [9.944, 8.717, 9.76], [5.395, 8.51, 7.265], [6.852, 3.969, 9.186], [6.616, 1.488, 10.022], [3.302, 6.906, 10.259], [9.749, 0.4, 6.751], [2.838, 5.842, 6.407], [1.714, 3.574, 9.755], [9.077, 7.344, 10.242], [1.918, 5.595, 12.244], [6.639, 9.308, 8.0], [1.596, 1.596, 6.061], [9.402, 1.561, 14.228], [2.412, 4.269, 6.121], [6.826, 10.184, 12.002], [9.812, 2.415, 15.553], [9.667, 7.594, 5.758], [8.064, 9.692, 5.242], [2.66, 5.666, 9.514], [0.899, 9.18, 9.002], [7.376, 5.182, 8.252], [8.369, 6.231, 9.183], [8.294, 2.36, 13.355], [3.255, 4.166, 9.951], [5.016, 6.434, 21.673], [4.686, 8.184, 23.484], [3.537, 9.934, 23.058], [7.495, 4.684, 23.438], [1.015, 3.144, 17.826], [9.939, 8.187, 23.482], [7.537, 9.937, 21.479], [1.102, 1.216, 19.901], [0.874, 1.184, 21.952], [1.16, 6.558, 17.833], [6.13, 4.683, 21.96], [8.877, 4.545, 19.347], [3.54, 2.934, 23.056], [2.242, 4.689, 23.434], [6.596, 1.15, 19.836], [7.543, 6.428, 21.477], [0.707, 9.972, 17.981], [7.568, 9.761, 19.357], [5.013, 2.934, 21.665], [5.012, 9.937, 21.674], [10.265, 6.438, 21.669], [2.241, 1.184, 23.424], [9.938, 4.689, 23.485], [2.297, 10.084, 19.311], [6.062, 9.785, 18.123], [8.793, 6.434, 23.062], [6.128, 1.186, 21.963], [9.936, 1.18, 23.48], [8.792, 2.935, 23.067], [2.373, 0.798, 12.002], [2.288, 2.938, 21.472], [2.277, 2.868, 19.421], [5.037, 4.628, 18.089], [7.544, 2.935, 21.48], [3.577, 1.345, 19.486], [10.264, 2.938, 21.676], [8.964, 1.675, 18.454], [9.948, 0.779, 16.984], [10.258, 9.934, 21.663], [7.497, 8.184, 23.43], [10.424, 4.9, 18.085], [2.288, 9.931, 21.471], [2.292, 6.434, 21.472], [7.704, 2.899, 19.383], [7.702, 6.344, 19.352], [4.682, 1.189, 23.484], [10.22, 8.164, 18.054], [3.54, 6.433, 23.06], [3.592, 4.486, 19.415], [3.892, 7.074, 12.084], [2.524, 6.526, 19.341], [5.579, 8.399, 16.016], [6.426, 3.096, 17.919], [8.644, 9.684, 17.49], [0.879, 4.688, 21.957], [6.339, 6.29, 17.848], [2.245, 8.186, 23.429], [6.331, 0.919, 16.077], [1.124, 8.169, 19.801], [8.792, 9.934, 23.06], [7.494, 1.188, 23.439], [5.142, 7.959, 17.968], [1.361, 0.98, 16.003], [4.685, 4.68, 23.479], [0.878, 8.188, 21.954], [6.126, 8.185, 21.96], [2.494, 4.919, 15.455], [8.832, 8.16, 19.576], [1.115, 4.812, 19.823], [8.985, 6.434, 17.74], [3.575, 8.36, 19.254], [6.35, 8.042, 19.795], [4.265, 8.837, 14.416], [3.301, 4.643, 13.61], [10.558, 6.491, 13.849], [1.302, 3.251, 15.692], [6.326, 4.717, 19.851], [5.053, 5.506, 12.461], [3.359, 10.419, 17.483], [8.928, 6.398, 15.284], [2.431, 8.902, 15.602], [7.116, 5.553, 14.447], [3.36, 6.929, 14.04], [5.006, 2.134, 15.22], [1.564, 6.862, 15.467], [5.186, 1.222, 18.064], [3.841, 6.351, 17.741], [9.054, 0.218, 15.081], [7.317, 9.642, 15.703], [4.101, 3.014, 16.962], [7.791, 8.495, 13.959], [10.216, 7.939, 16.067]]}, "run_times": ["melt and quench of 2 cells with the learned potential PET-MAD, 64 runs (164 atoms): 4,088 to 6,541 s each on 4 vCPUs (AMD EPYC).", "r²SCAN relaxation in VASP, 127 runs (164 atoms): 902 to 9,894 s each on 16 vCPUs (AMD EPYC, Intel Xeon).", "HSE06 single point in VASP, 4 runs (164 atoms): 1,234 to 2,274 s each on 16 vCPUs (AMD EPYC).", "r²SCAN relaxation in VASP, with no result as it passed its time limit: 24,004 s on 16 vCPUs (AMD EPYC)."]}